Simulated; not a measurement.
{"formula": "Y3Pt4Ge2", "space_group": "C2/m", "property": "orbital make-up of the electronic states", "method": {"name": "r²SCAN, with Löwdin's projections of the states", "program": "our DFT code", "known_error": "In our tests on 61 crystals, our DFT code and VASP agreed within 0.05 eV on a centre and 1 point on a share nine times in ten, but another choice of orbitals often changes a share by 10 to 60% of itself, and typically moves a centre by 0.1 eV, or by 0.3 for an early metal's d and 0.7 for a metal's p."}, "notes": ["Our DFT code projects the states on free atoms' orbitals, made orthogonal by Löwdin's method, and our own script averages over energy, so counts and shares are approximate.", "A shell's centre is the mean energy of the middle 80% of its filled states, over all its element's atoms, and its marks are the means around their 10% and 90% points. Its count includes its share of the bonds, so a formally empty shell has one too.", "Energies are from the Fermi level, and states are counted down to −12 eV, or −17 for Y 4d, Ge 4s and Ge 4p. A shell may have gaps between its marks, so its centre is a mean and needn't be a level. Weight in a distant band can pull a mark far out, and the centre too.", "Densities of states are of both spins, and are converged to about 5%, except beside narrow peaks and in dips. Those at the Fermi level are averaged over about 0.1 eV, so beside a steep edge they take in its tail.", "The rest of the states lies in shells that aren't named, such as most elements' outer s, or in no orbital, as between the atoms. Most metals' empty p shells aren't projected on, so their neighbours' counts and shares take in part of that weight.", "The d shell of Y is wide enough to take in part of the neighbours' states, so its weight in the filled states and at the Fermi level can be too high.", "These states are calculated without spin–orbit coupling, which would split Pt 5d."], "structure": {"cell": {"a": 10.41, "b": 4.351, "c": 8.569, "beta": 113.32}, "sites": [["Y", "2a", 0, 0, 0], ["Y", "4i", 0.3601, 0, 0.3101], ["Pt", "4i", 0.0901, 0, 0.4107], ["Pt", "4i", 0.2806, 0, 0.9262], ["Ge", "4i", 0.3431, 0, 0.6757]], "relaxed_in": "r²SCAN", "starting_structure": "a calculated one from the Alexandria database"}, "values": {"filled_shells": {"Y 4d": {"electrons_per_atom": 2.0, "centre_eV": -2.93, "lower_mark_eV": -6.6, "upper_mark_eV": -0.4}, "Pt 5d": {"electrons_per_atom": 9.0, "centre_eV": -3.53, "lower_mark_eV": -5.0, "upper_mark_eV": -1.9}, "Ge 4s": {"electrons_per_atom": 1.4, "centre_eV": -9.28, "lower_mark_eV": -10.6, "upper_mark_eV": -3.0}, "Ge 4p": {"electrons_per_atom": 3.0, "centre_eV": -3.59, "lower_mark_eV": -6.0, "upper_mark_eV": -0.6}}, "states_at_the_fermi_level_per_eV_per_atom": 0.43, "mean_states_per_eV_per_atom_in_ranges_from_the_fermi_level": {"−1.5 to 0 eV": 0.5, "−0.3 to 0 eV": 0.39, "0 to 0.3 eV": 0.47, "0 to 1.5 eV": 0.45}, "shares_at_the_fermi_level_percent": {"Y 4d": 38, "Pt 5d": 23, "Ge 4p": 23, "Ge 4s": 2, "the rest": 15}, "states_at_the_fermi_level_per_eV_per_atom_of_its_element": {"Y 4d": 0.49, "Pt 5d": 0.22, "Ge 4s": 0.037, "Ge 4p": 0.43}}, "ground_state": {"method": "r²SCAN", "program": "our DFT code", "energy_above_hull_meV_per_atom": 31, "magnetic_order": "none"}, "notes_on_the_results": {"notes": ["Within 1.5 eV of the Fermi level the density of states, per eV and atom and averaged over about 0.1 eV, is highest (0.66) at −0.85 eV. Within 1.5 eV of the Fermi level it is lowest (0.35) at the lower end of that range."]}, "run_times": {"this_property": ["Our DFT code, r²SCAN single point with density of states (9 atoms, 9×9×9 k-mesh, 17×17×17 k-mesh for the density of states): 92 s on 16 vCPUs (AMD EPYC)."]}}